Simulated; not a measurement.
{"formula": "ScFeNiGe2", "space_group": "I-4m2", "property": "plasma frequency and Fermi velocity", "method": {"name": "r²SCAN", "program": "The DFT code and BoltzTraP2 26.3.1", "known_error": "In our tests on 28 metals, its plasma frequencies missed the measured ones by 13% in the median and were mostly too high, most of all in the magnets Fe and FeSn, at 1.7 and 2.6 times the measured."}, "notes": ["BoltzTraP2 interpolated the bands from 236 irreducible k-points. The sums over the Fermi surface are at 300 K, without spin–orbit coupling, averaged over magnetic domains. The plasma frequency is Drude's, unscreened. All electrons are taken to have one mean free path λ, which isn't calculated. Correlations that make electrons heavier are left out.", "These are the figures of the magnetic order that is given, and can change much with that order.", "The remaining notes are on the crystal's structure and ground state.", "r²SCAN puts the magnetic metals Cr, Fe and Co too low in energy beside many of their compounds, so one that has been made can seem unstable, most of all where that element is among its competing phases.", "r²SCAN can give a metal moments that are too large, or that the real one lacks, and can choose the wrong order."], "caution": "The crystal's structure or ground state is in some doubt; see the notes after the results.", "structure": {"cell": {"a": 3.87, "c": 10.201}, "sites": [["Sc", "2a", 0, 0, 0], ["Fe", "2c", 0, 0.5, 0.25], ["Ni", "2d", 0, 0.5, 0.75], ["Ge", "4e", 0, 0, 0.3816]], "relaxed_in": "r²SCAN", "starting_structure": "a calculated one from the Alexandria database"}, "values": {"plasma_frequency_eV": 1.89, "rms_fermi_velocity_1e5_m_per_s": 2.08, "resistivity_times_mean_free_path_1e-16_ohm_m2": 30.4, "lowest_plasma_frequency_eV": 1.83, "highest_plasma_frequency_eV": 1.92, "resistivity_times_mean_free_path_along_best_axis_1e-16_ohm_m2": 29.2, "resistivity_times_mean_free_path_along_worst_axis_1e-16_ohm_m2": 33.0}, "ground_state": {"method": "r²SCAN", "program": "dft", "energy_above_hull_meV_per_atom": 93, "magnetic_order": "antiferromagnetic"}, "notes_on_the_results": {"notes": ["The plasma frequency is 1.92 eV in the ab plane and 1.83 along c, with a root mean square of 1.89. On their own k-mesh, these sums have 0.48 states per eV and atom at the Fermi level.", "The resistivity times λ is 29.2 × 10⁻¹⁶ Ω m² in the ab plane and 33.0 along c, with a harmonic mean of 30.4.", "The remaining notes are on the crystal's structure and ground state.", "In its magnetic order, a distortion strains the crystal by up to 0.3%, which is averaged out in the structure that is given."]}, "run_times": {"this_property": ["r²SCAN single point with band energies, 3 runs (10 atoms, 640 k-points, spin-polarised): from 31 s (bands at 236 k-points) to 63 s (bands at 320 k-points) on 16 vCPUs, summing to 2.5 min.", "BoltzTraP2, band interpolation and Boltzmann transport, 2 runs (10 atoms, 12 bands): 10 s (100 irreducible k-points) and 10 s (236 irreducible k-points) on 4 vCPUs (Intel Xeon).", "Together these used 41 vCPU-minutes."]}}